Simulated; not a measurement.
{"formula": "PaHfMoO6", "space_group": "P-31c", "property": "electric field gradients and quadrupole couplings", "method": {"name": "r²SCAN+U (U = 2.7 eV on Mo)", "program": "our DFT code", "known_error": "In our tests on 74 crystals, none a known magnet or with a U, 83 quadrupole couplings lay typically 10% from the measured ones, but small ones can be far off, and in four salts with nearly degenerate d orbitals Fe's Mössbauer splittings were mostly 1.6 to 3 times too large."}, "notes": ["The gradients are for atoms at rest. Vzz is the tensor's principal value of largest size. A coupling is the size of eQVzz/h, for the isotope's tabulated quadrupole moment Q (Stone, IAEA, INDC(NDS)-0833, 2021).", "Spin–orbit coupling is left out, which can move the gradients at and beside Pa and Hf. In our tests it moved some heavy elements' by next to nothing, and Bi's in Bi₂Se₃ by over half.", "The gradients are those of the magnetic state, whose order, uneven filling of the orbitals or slight distortion can give a site a gradient or an asymmetry that the structure's symmetry forbids. Where it makes a site's atoms differ, the largest is given. An NQR line leaves out the hyperfine field of that order, which would split it.", "The remaining notes are on the crystal's structure and ground state.", "Few compounds of Pa have been made, so a missing competing phase is likelier than usual.", "In r²SCAN+U, our DFT code puts Mo₂O₃, of which our lists have no measured sample, 0.2 eV per Mo below a mixture of Mo and MoO₂, with the metal at its fitted energy. VASP, whose U acts on other orbitals, puts it 0.1 eV above. So the energy of a reaction in which trivalent Mo changes its valence is unsure by a few tenths of an eV per Mo, which can bear on the energy above the hull.", "The gap in r²SCAN+U may be too narrow, but a U on Mo or W can also open a gap in a crystal that is really a metal.", "r²SCAN+U can choose the wrong magnetic order, or give one to a crystal that really has none."], "values": {"sites": {"Pa": {"Vzz_1e21_V_per_m2": null}, "Hf": {"Vzz_1e21_V_per_m2": 20.8, "asymmetry": 0.0, "isotope": "177Hf", "quadrupole_coupling_size_MHz": 1696, "highest_NQR_line_MHz": 363}, "Mo": {"Vzz_1e21_V_per_m2": 1.84, "asymmetry": 0.0, "isotope": "95Mo", "quadrupole_coupling_size_MHz": 0.979, "highest_NQR_line_MHz": 0.294}, "O": {"Vzz_1e21_V_per_m2": 4.26, "asymmetry": 0.46, "Vzz_axis": "towards a neighbouring Mo", "isotope": "17O", "quadrupole_coupling_size_MHz": 2.64, "highest_NQR_line_MHz": 0.761}}}, "structure": {"cell": {"a": 5.593, "c": 8.717}, "sites": [["Pa", "2c", "1/3", "2/3", 0.25], ["Hf", "2d", "2/3", "1/3", 0.25], ["Mo", "2b", 0, 0, 0], ["O", "12i", 0.0134, 0.3424, 0.6291]], "relaxed_in": "r²SCAN+U (U = 2.7 eV on Mo)", "starting_structure": "a calculated one from the Alexandria database"}, "ground_state": {"method": "r²SCAN+U", "program": "our DFT code", "energy_above_hull_meV_per_atom": 165, "magnetic_order": "antiferromagnetic"}, "notes_on_the_results": {"notes": ["In 10²¹ V/m², Vzz comes out as +61.1 (asymmetry 0.00) at Pa. That isn't given as a value, since the f shell may be partly filled, and this calculation can't be relied on for which of its orbitals are filled.", "By Löwdin's projections, O's p orbital along the axis of Vzz holds 1.58 electrons, and the two across it 1.66 each on average. These counts move charge from anions to cations, so they compare only between sites with like neighbours, and to about 0.03 electron. In our tests an imbalance of under 0.2 electron followed the gradient poorly."]}, "run_times": {"this_property": ["Our DFT code, r²SCAN+U single point with electric field gradients (18 atoms, 245 k-points, spin-polarised): 48 s on 16 vCPUs (Intel Xeon).", "Our DFT code, r²SCAN+U single point (18 atoms, 245 k-points, spin-polarised): 38 s on 16 vCPUs (Intel Xeon).", "Together these used 23 vCPU-minutes."]}}